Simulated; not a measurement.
{"formula": "Ba6Ge25", "space_group": "P4_132", "property": "a calculation that gave no result", "of": "relaxed structure and ground state", "method": {"name": "MS2", "program": "VASP 6.6.1", "in_general": "The crystal is relaxed with density functional theory in VASP, a plane-wave PAW code, using MS2, a meta-GGA functional, with spin. DFT starts from a learned potential's guess (PET-MAD or PET-OMat) where that lies near the starting structure, and from the starting structure too where the guess goes far. A few collinear magnetic orders are tried wherever a moment survives, and the relaxation keeps the starting symmetry unless such an order lowers it. All this is at 0 K, for perfectly ordered crystals, without zero-point energy, spin–orbit coupling, a Hubbard U or long-range dispersion forces. VASP gives the energies, forces and stresses, and our own optimiser moves the atoms and the cell, with the stress corrected for the finite cutoff. In our tests, runs on one structure settled in states up to 0.17 eV per atom apart, and volumes were up to 8% too small."}, "notes": ["Its times may leave out other runs that it had begun."], "structure": {"relaxed_in": null, "starting_structure": "a measured one from the Crystallography Open Database", "before_relaxation": {"space_group": "P4_132", "cell": {"a": 14.556}, "sites": [["Ba", "4a", 0.375, 0.375, 0.375], ["Ba", "8c", 0.0607, 0.0607, 0.0607], ["Ba", "12d", 0.125, 0.1887, 0.4387], ["Ge", "8c", 0.2182, 0.2182, 0.2182], ["Ge", "8c", 0.8249, 0.8249, 0.8249], ["Ge", "12d", 0.125, 0.8309, 0.0809], ["Ge", "24e", 0.0001, 0.2962, 0.0429], ["Ge", "24e", 0.0101, 0.3767, 0.3147], ["Ge", "24e", 0.0834, 0.5847, 0.6468]]}}, "notes_on_the_results": {"notes": ["VASP ran short of memory."]}, "run_times": {"this_calculation": ["The learned potential PET-MAD, first guess at the structure, which DFT may not use (124 atoms): 21 s on 4 vCPUs (AMD EPYC).", "VASP, MS2 single point, out of memory, 2 runs (124 atoms, 4 k-points, spin-polarised, light settings): 49 to 58 min each on 32 vCPUs (AMD EPYC).", "VASP, check of an input that wasn't run, unfinished: 2 s on 16 vCPUs (AMD EPYC).", "Together these used 57 vCPU-hours."]}}